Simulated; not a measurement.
{"formula": "CaLaCuAl", "space_group": "F-43m", "property": "relaxed structure and formation energy", "method": {"name": "r²SCAN", "program": "dft", "known_error": "On alloys and other crystals with few anions or none in our tests, it missed measured formation enthalpies by 0.05 eV per atom and volumes by 1.5% on average. Its competing phases and elements may have used any of our builds. Put on one zero, their energies agreed within 0.13 meV per atom in nine of ten, but about one magnetic run in fifty ended in another state."}, "notes": ["A learned potential took the relaxation's first steps, and DFT finished it. No distortion of lower symmetry was looked for, except any that an order of spins or orbitals brings, so the crystal may be unstable against one.", "The hull is built from a list of measured and predicted phases of these elements, in the same method. Most of those were relaxed by a learned potential and then loosely by DFT, which in a few left the potential's cell as it was.", "In our tests the cohesive energies of 22 transition metals missed by 0.4 eV per atom on average, and a compound carries its elements' errors in proportion.", "The states at the Fermi level are averaged over about 0.1 eV.", "The formation energy is relative to fcc Ca, double hcp La, fcc Cu and fcc Al.", "Our list of phases has no other structure of this formula, so none was compared."], "values": {"formation_energy_eV_per_atom": -0.179, "energy_above_hull_meV_per_atom": 120, "cohesive_energy_eV_per_atom": 3.55, "band_gap_eV": 0.0, "states_at_fermi_level_per_eV_per_atom": 0.75, "unenhanced_sommerfeld_coefficient_mJ_per_K2_per_mol_of_atoms": 1.77, "density_g_per_cm3": 4.41, "volume_Å3_per_atom": 25.35, "magnetic_order": "none", "dimensions_of_bonding": 3, "is_polar": false, "nearest_neighbours_Å": {"Ca–Al": 3.21, "Ca–Cu": 3.21, "La–Cu": 3.21}, "neighbours": {"Ca": "4 Cu at 3.21 Å, 4 Al at 3.21 Å and 6 La at 3.70 Å", "La": "4 Cu at 3.21 Å, 4 Al at 3.21 Å and 6 Ca at 3.70 Å", "Cu": "4 La at 3.21 Å and 4 Ca at 3.21 Å", "Al": "4 Ca at 3.21 Å and 4 La at 3.21 Å"}, "shortest_distances_of_other_pairs_Å": {"Cu–Al": 3.7}, "lowest_mixture_of_other_formulas": [{"formula": "CaLaAl", "space_group": "P6_3/mmc", "share_of_atoms": 0.472, "formation_energy_eV_per_atom": -0.328, "structure_is_from": "OQMD"}, {"formula": "La2Cu5Al5", "space_group": "Pmmm", "share_of_atoms": 0.222, "formation_energy_eV_per_atom": -0.451, "structure_is_from": "Alexandria"}, {"formula": "LaCu2", "space_group": "P6/mmm", "share_of_atoms": 0.167, "formation_energy_eV_per_atom": -0.195, "structure_is_from": "the Materials Project"}, {"formula": "Ca2Cu", "space_group": "Pnma", "share_of_atoms": 0.139, "formation_energy_eV_per_atom": -0.084, "structure_is_from": "the Materials Project"}], "energy_above_that_mixture_meV_per_atom": 120}, "structure": {"cell": {"a": 7.402}, "sites": [["Ca", "4a", 0, 0, 0], ["La", "4b", 0.5, 0.5, 0.5], ["Cu", "4c", 0.25, 0.25, 0.25], ["Al", "4d", 0.75, 0.75, 0.75]], "relaxed_in": "r²SCAN", "before_relaxation": {"source": "a calculated one from the Alexandria database", "space_group": "F-43m", "cell": {"a": 7.408}, "sites": [["Ca", "4a", 0, 0, 0], ["La", "4b", 0.5, 0.5, 0.5], ["Cu", "4c", 0.25, 0.25, 0.25], ["Al", "4d", 0.75, 0.75, 0.75]]}}, "notes_on_the_results": {"notes": ["No lower state came from starting with parallel or opposed spins."]}, "run_times": {"relaxation_and_ground_state": ["The learned potential PET-MAD, first guess at the structure, which DFT may not use (4 atoms): 14 s on 4 vCPUs (Intel Xeon).", "r²SCAN single point, 9 runs: from 5 s (4 atoms, 7×7×7 k-mesh, light settings) to 21 s (8 atoms, 256 k-points, spin-polarised, light settings) on 4 vCPUs (AMD EPYC), summing to 83 s.", "r²SCAN relaxation, 2 runs (4 atoms, 4 steps): 7 s (7×7×7 k-mesh) and 20 s (13×13×13 k-mesh) on 4 vCPUs (AMD EPYC).", "r²SCAN single point with band energies (4 atoms, 432 k-points, bands at 83 k-points): 7 s on 4 vCPUs (AMD EPYC).", "Together these used 8.7 vCPU-minutes."]}}